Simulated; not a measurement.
{"formula": "Sc3MgC", "space_group": "C2/m", "property": "magnetic ground state among collinear orders", "method": {"name": "r²SCAN", "program": "dft", "known_error": "On metals with no moment on V to Ni or in an f shell in our tests, it told rightly whether a magnet has a net moment or is an antiferromagnet in 4 of 7, gave moments to 7 of 18 that have no magnetic order, and made weak magnets' moments several times too large. Its competing phases and elements may have used any of our builds. Put on one zero, their energies agreed within 0.13 meV per atom in nine of ten, but about one magnetic run in fifty ended in another state."}, "notes": ["The moments are spins alone, and a site's is that within a sphere whose radius is about 0.4 of its atom's shortest bond.", "A label such as Sc1 counts that element's sites, in the structure's order.", "The polarisation is averaged over about 0.1 eV."], "caution": "Some of these results are doubtful; see the notes after them.", "structure": {"cell": {"a": 10.646, "b": 4.654, "c": 8.894, "beta": 114.27}, "sites": [["Sc", "4i", 0.1069, 0, 0.1789], ["Sc", "4i", 0.1311, 0, 0.6875], ["Sc", "4i", 0.3599, 0, 0.0621], ["Mg", "4i", 0.3736, 0, 0.5573], ["C", "4i", 0.1226, 0, 0.9285]], "relaxed_in": "r²SCAN", "starting_structure": "a calculated one from the Alexandria database"}, "values": {"magnetic_order": "ferromagnetic", "kind_of_order_is_decided_in_this_method": false, "net_moment_μB_per_formula_unit": 1.27, "magnetisation_T": 0.15, "site_moments_μB": {"Sc1": 0.14, "Sc2": 0.16, "Sc3": 0.17, "C": -0.04}, "spin_polarisation_at_fermi_level_percent": 1, "list_of_orders": [{"order": "parallel spins", "energy_meV_per_magnetic_atom": 0}, {"order": "parallel spins (0.2 μB on only half of the Sc)", "energy_meV_per_magnetic_atom": 2.5}, {"order": "spins opposed in none of the Sc2–Sc3 pairs at 3.20 Å, all of the Sc2–Sc2 pairs at 3.36 Å and none of the Sc2–Sc3 pairs at 4.94 Å", "energy_meV_per_magnetic_atom": 3.1}]}, "ground_state": {"method": "r²SCAN", "program": "dft", "energy_above_hull_meV_per_atom": 60}, "notes_on_the_results": {"notes": ["By their coarse meshes of k-points, the list's energies can be several meV off.", "The crystal lies 60 meV per atom above another structure of this formula, one from OQMD in space group Pm-3m.", "The magnetic order is undecided, since the lowest states are too close to rank with confidence. One of them has opposed spins and no net moment, and the values are for another. DFT often gives a metal weak moments that the real one lacks, so this one's may not be real.", "This is the lowest state found from 25 collinear starts. The list's distances and energies, per Sc, are from rougher runs with fewer k-points, on the structure relaxed from parallel spins. With the two compared states relaxed and with the full k-points, the best other state lies 2.2 meV per Sc higher. The list leaves out further states, from +4.6 up."]}}